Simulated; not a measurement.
{"formula": "Cs3RbV2O7", "space_group": "C2/m", "property": "relaxed structure and formation energy", "method": {"name": "r²SCAN", "program": "dft", "known_error": "On oxides and halides in our tests, it missed measured formation enthalpies by 0.07 eV per atom and volumes by 1% on average. Its competing phases and elements may have used any of our builds. Put on one zero, their energies agreed within 0.13 meV per atom in nine of ten, but about one magnetic run in fifty ended in another state."}, "notes": ["A learned potential took the relaxation's first steps, and DFT finished it. No distortion of lower symmetry was looked for, except any that an order of spins or orbitals brings, so the crystal may be unstable against one.", "The hull is built from a list of measured and predicted phases of these elements, in the same method. Most of those were relaxed by a learned potential and then loosely by DFT, which in a few left the potential's cell as it was.", "In our tests the cohesive energies of 22 transition metals missed by 0.4 eV per atom on average, and a compound carries its elements' errors in proportion.", "A label such as Cs1 counts that element's sites, in the structure's order.", "The formation energy is relative to bcc Cs, bcc Rb, bcc V and O₂ molecules.", "Our list of phases has no other structure of this formula, so none was compared.", "In a chromate or an alkali metal's vanadate, the gap in r²SCAN can be too wide, as four were by 15 to 23% in our tests."], "structure": {"cell": {"a": 11.026, "b": 6.6, "c": 7.742, "beta": 103.63}, "sites": [["Cs", "2a", 0, 0, 0], ["Cs", "4i", 0.3249, 0, 0.2979], ["Rb", "2c", 0, 0, 0.5], ["V", "4i", 0.3734, 0, 0.7993], ["O", "2b", 0, 0.5, 0], ["O", "4i", 0.2319, 0, 0.8456], ["O", "8j", 0.1091, 0.2916, 0.3185]], "relaxed_in": "r²SCAN", "before_relaxation": {"source": "a calculated one from the Open Quantum Materials Database", "space_group": "C2/m", "cell": {"a": 10.896, "b": 6.465, "c": 7.599, "beta": 104.22}, "sites": [["Cs", "2a", 0, 0, 0], ["Cs", "4i", 0.3304, 0, 0.2941], ["Rb", "2c", 0, 0, 0.5], ["V", "4i", 0.3666, 0, 0.7964], ["O", "2b", 0, 0.5, 0], ["O", "4i", 0.222, 0, 0.8469], ["O", "8j", 0.1187, 0.2855, 0.3268]]}}, "values": {"formation_energy_eV_per_atom": -2.475, "energy_above_hull_meV_per_atom": 0, "cohesive_energy_eV_per_atom": 4.94, "band_gap_eV": 3.99, "gap_is_direct": true, "least_direct_gap_eV": 3.99, "density_g_per_cm3": 4.23, "volume_Å3_per_atom": 21.06, "magnetic_order": "none", "dimensions_of_bonding": 3, "is_polar": false, "nearest_neighbours_Å": {"V–O": 1.68, "Rb–O": 2.81, "Cs–O": 3.07}, "neighbours": {"Cs1": "8 O (2 at 3.07, 4 at 3.14 and 2 at 3.30 Å) [distorted CsO₈ hexagonal bipyramid]", "Cs2": "10 O at 3.09 to 3.49 Å", "Rb": "6 O (4 at 2.81 and 2 at 3.24 Å) [RbO₆ octahedron, uneven bonds, angles 86 to 94°]", "V": "4 O (1 at 1.68, 2 at 1.69 and 1 at 1.83 Å) [VO₄ tetrahedron]", "O1": "2 V at 1.83 Å (180° apart) and 4 Cs (2 at 3.30 and 2 at 3.34 Å)", "O2": "1 V at 1.68 Å, 4 Cs (1 at 3.07, 1 at 3.41 and 2 at 3.49 Å) and 1 Rb at 3.24 Å", "O3": "1 V at 1.69 Å, 1 Rb at 2.81 Å and 4 Cs at 3.09 to 3.39 Å"}, "shortest_distances_of_other_pairs_Å": {"Cs–V": 3.58, "V–V": 3.66, "Cs–Cs": 3.78, "Cs–Rb": 3.87}, "lowest_mixture_of_other_formulas": [{"formula": "Cs4V2O7", "space_group": "C2/m", "share_of_atoms": 0.5, "formation_energy_eV_per_atom": -2.471, "structure_is_by_analogy": true}, {"formula": "Cs2Rb2V2O7", "space_group": "C2/m", "share_of_atoms": 0.5, "formation_energy_eV_per_atom": -2.473, "structure_is_from": "OQMD"}], "energy_above_that_mixture_meV_per_atom": -3}, "notes_on_the_results": {"notes": ["Through its 4 O, V shares a corner with 1 V (V–O–V 180°). That count leaves out Cs and Rb.", "The relaxed crystal is itself among the listed phases, one from OQMD.", "No moments survive from a start with parallel spins.", "The band gap is direct, at Γ. The conduction bands are as low at the zone-boundary point k = (1, 0, 0), to within 0.01 eV. Here k is in the reciprocal axes of the conventional cell."]}, "run_times": {"relaxation_and_ground_state": ["The learned potential PET-OMat, first guess at the structure, which DFT may not use (13 atoms): 11 s on 4 vCPUs (AMD EPYC).", "r²SCAN single point, 2 runs (13 atoms): 19 s (36 k-points, spin-polarised) and 22 s (144 k-points) on 4 vCPUs (Intel Xeon).", "r²SCAN relaxation (13 atoms, 36 k-points, 6 steps): 7 s on 16 vCPUs (Intel Xeon).", "r²SCAN single point with band energies (13 atoms, 36 k-points, bands at 77 k-points): 9 s on 16 vCPUs (Intel Xeon).", "r²SCAN single point with band energies (13 atoms, 36 k-points, bands at 16 k-points): 13 s on 4 vCPUs (Intel Xeon).", "Together these used 8.6 vCPU-minutes."]}}